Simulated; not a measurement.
{"formula": "C8H8CuN2O6", "space_group": "P2_1/c", "property": "relaxed structure and formation energy", "method": {"name": "r²SCAN+rVV10", "program": "dft", "known_error": "On molecular and organic crystals with hydrogen in our tests, none with a Hubbard U, it put 14 formation energies 0.1 eV per atom below their measured enthalpies, and made volumes 5% too small, on average. Its competing phases and elements may have used one too. Put on one zero, their energies agreed within 0.13 meV per atom in nine of ten, but about one magnetic run in fifty ended in another state."}, "notes": ["The hull is built from a list of measured and predicted phases of these elements, in the same method. Most of those were relaxed by a learned potential and then loosely by DFT, which in a few left the potential's cell as it was.", "In our tests the cohesive energies of 22 transition metals missed by 0.4 eV per atom on average, and a compound carries its elements' errors in proportion.", "The formation energy leaves out zero-point energy, which matters with so much hydrogen.", "An organic compound can lie far above the hull and still keep, since its bonds change only over high barriers.", "The groups are judged by their atoms' distances, and leave out bonds to metals.", "A label such as H1 counts that element's sites, in the structure's order.", "The formation energy is relative to N₂ molecules, H₂ molecules, fcc Cu, graphite and O₂ molecules.", "Our list of phases has no other structure of this formula, so none was compared.", "r²SCAN binds monovalent Cu in oxides too weakly against divalent Cu and the metal, by about 0.1 eV for each Cu atom in our test against measurement. So it makes Cu₂O unstable against CuO and Cu, though the real one is stable.", "Without a U, the gap in r²SCAN+rVV10 of a compound with moments on an open d shell can be several times too narrow.", "r²SCAN+rVV10 can choose the wrong magnetic order, or give one to a crystal that really has none."], "caution": "Some of these results are doubtful; see the notes after them.", "values": {"formation_energy_eV_per_atom": -0.467, "energy_above_hull_meV_per_atom": 252, "cohesive_energy_eV_per_atom": 4.91, "band_gap_eV": 1.92, "gap_is_direct": true, "least_direct_gap_eV": 1.92, "density_g_per_cm3": 1.99, "volume_Å3_per_atom": 9.76, "magnetic_order": "ferromagnetic", "kind_of_order_is_decided_in_this_method": false, "net_moment_μB_per_formula_unit": 1.0, "covalent_groups_of_non_metals_per_formula_unit": {"C4H4NO3": 2}, "dimensions_of_bonding": 1, "is_polar": false, "nearest_neighbours_Å": {"H–O": 1.02, "H–C": 1.09, "N–C": 1.15, "C–O": 1.25, "Cu–O": 1.91}, "neighbours": {"N": "1 C at 1.15 Å and 1 Cu at 2.49 Å (C–N–Cu 163°)", "H1, H3 and H4": "1 C at 1.09 Å", "H2": "1 O at 1.02 Å, facing 1 O at 1.53 Å (O–H···O 168°)", "Cu": "4 O (2 at 1.91 and 2 at 1.96 Å) and 2 N at 2.49 Å [CuO₄N₂ octahedron, uneven bonds, angles 84 to 96°]", "C1": "2 O at 1.25 and 1.27 Å (124° apart) and 1 C at 1.53 Å", "C2": "1 H at 1.09 Å, 1 O at 1.42 Å and 2 C at 1.53 Å", "C3": "1 N at 1.15 Å and 1 C at 1.45 Å (N–C–C 175°)", "C4": "2 H at 1.09 Å (108° apart) and 2 C at 1.45 and 1.53 Å (C–C–C 110°)", "O1": "1 C at 1.27 Å and 1 Cu at 1.91 Å (C–O–Cu 115°)", "O2": "1 H at 1.02 Å, 1 C at 1.42 Å and 1 Cu at 1.96 Å (C–O–Cu 112°)", "O3": "1 C at 1.25 Å"}, "shortest_distances_of_other_pairs_Å": {"Cu–C": 2.71}, "lowest_mixture_of_other_formulas": [{"formula": "NH4HCO3", "space_group": "Pccn", "share_of_atoms": 0.6, "formation_energy_eV_per_atom": -0.965, "structure_is_from": "the Materials Project"}, {"formula": "C", "share_of_atoms": 0.22}, {"formula": "C3H3O3N3", "space_group": "C2/c", "share_of_atoms": 0.08, "formation_energy_eV_per_atom": -0.711, "structure_is_from": "the Materials Project"}, {"formula": "CO2", "space_group": "Pa-3", "share_of_atoms": 0.06, "formation_energy_eV_per_atom": -1.384, "structure_is_from": "the Materials Project"}, {"formula": "Cu", "share_of_atoms": 0.04}], "energy_above_that_mixture_meV_per_atom": 252}, "structure": {"cell": {"a": 6.267, "b": 8.281, "c": 9.8, "beta": 106.36}, "sites": [["N", "4e", 0.3009, 0.1402, 0.9266], ["H", "4e", 0.1201, 0.6412, 0.176], ["H", "4e", 0.1734, 0.6014, 0.7582], ["H", "4e", 0.4856, 0.5428, 0.1532], ["H", "4e", 0.5214, 0.673, 0.301], ["Cu", "2a", 0, 0, 0], ["C", "4e", 0.1396, 0.6969, 0.9669], ["C", "4e", 0.2215, 0.7179, 0.1279], ["C", "4e", 0.3966, 0.2285, 0.8742], ["C", "4e", 0.466, 0.6671, 0.1848], ["O", "4e", 0.0298, 0.6881, 0.3939], ["O", "4e", 0.1977, 0.6168, 0.6602], ["O", "4e", 0.1873, 0.5698, 0.9139]], "relaxed_in": "r²SCAN+rVV10", "before_relaxation": {"source": "a measured one from the Crystallography Open Database", "space_group": "P2_1/c", "cell": {"a": 6.37, "b": 8.438, "c": 10.041, "beta": 104.49}, "sites": [["N", "4e", 0.302, 0.1558, 0.9354], ["H", "4e", 0.1192, 0.6527, 0.1545], ["H", "4e", 0.171, 0.617, 0.7292], ["H", "4e", 0.4641, 0.5567, 0.1454], ["H", "4e", 0.488, 0.6734, 0.2701], ["Cu", "2a", 0, 0, 0], ["C", "4e", 0.1441, 0.7066, 0.9575], ["C", "4e", 0.214, 0.7192, 0.1147], ["C", "4e", 0.405, 0.234, 0.885], ["C", "4e", 0.4491, 0.6664, 0.1706], ["O", "4e", 0.0444, 0.6773, 0.391], ["O", "4e", 0.19, 0.6189, 0.6502], ["O", "4e", 0.1908, 0.584, 0.9036]]}}, "measured": ["Measured at an unlisted temperature: a = 6.370 Å, b = 8.438 Å, c = 10.041 Å and β = 104.49° (Wang and Han, Acta Crystallographica E, 2010; COD 2225565). The relaxed volume is 6.6% smaller. In the measured cell, the relaxed fractional coordinates put every atom but H within 0.17 Å of its measured place, and every H within 0.33 Å. A measured place of H is often rough, above all where it was found with X-rays, which hardly see H and put it too near the atom that it is bonded to."], "notes_on_the_results": {"notes": ["DFT reaches this structure both by itself and after a learned potential has taken the relaxation's first steps. No distortion of lower symmetry was looked for, except any that an order of spins or orbitals brings, so the crystal may be unstable against one.", "The lowest orders that were compared lie within 1 meV per magnetic atom of each other, so in this method the crystal would order only below about 10 K, if at all, unless other pairs of spins couple more strongly.", "Its volume ends 7% smaller than in the measured structure from which it began. The calculation leaves out thermal and zero-point expansion.", "The strongest bonds, judged by their lengths, form chains, and the shortest contact between those is H–O at 1.53 Å. Between atoms other than H it is O–O at 2.54 Å.", "The magnetic order is undecided, since the lowest states are too close to rank with confidence.", "The band gap is direct, at the zone-boundary point k = (0.5, 0, 0). Both edges of the gap belong to the minority spin. Here k is in the reciprocal axes of the conventional cell."]}, "run_times": {"relaxation_and_ground_state": ["The learned potential PET-MAD, first guess at the structure, which DFT may not use (50 atoms): 26 s on 4 vCPUs (AMD EPYC).", "r²SCAN+rVV10 single point, 11 runs: from 7 s (50 atoms, 16 k-points, light settings) to 18 s (100 atoms, 8 k-points, spin-polarised, light settings) on 16 vCPUs (AMD EPYC), summing to 2.5 min.", "r²SCAN+rVV10 relaxation, 5 runs (50 atoms, spin-polarised): from 24 s (12 k-points, 9 steps) to 62 s (24 k-points, 14 steps) on 16 vCPUs (AMD EPYC), summing to 3.9 min.", "r²SCAN+rVV10 single point with band energies, 3 runs (50 atoms, 72 k-points, spin-polarised): from 33 s (bands at 17 k-points) to 56 s (bands at 70 k-points) on 16 vCPUs (AMD EPYC), summing to 2.0 min.", "Together these used 2.3 vCPU-hours."]}}